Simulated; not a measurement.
{"material": "amorphous Be₀.₅Lu₀.₅O₀.₇₆N₀.₃₃ on Si", "family": "amorphous insulators on silicon, germanium and other cubic channels", "design": {"channel": "Si", "host": "Be", "guest": "Lu", "share": 0.5, "nitrogen": 0.3}, "what": "one periodic stack of amorphous Be₀.₅Lu₀.₅O₀.₇₆N₀.₃₃ and Si(001), with two interfaces", "formula": "Be33Lu33N25O61Si88", "method": "A stack is periodic, with two abrupt interfaces on Si(001), and has no native oxide, interlayer, hydrogen or fixed charge. The insulator has just enough extra anions to take the electrons of the faces' cut bonds. The insulator was melted and quenched between the faces by the learned potential PET-MAD, with every mass set to 25 u, under restraints that keep the channel whole, its back bonds free of anions, the anions apart and the film unpolarised. Then r²SCAN relaxed it for up to about eight steps at one k-point, with the channel's inner planes held, and lined up the two sides by the potentials at their atoms. The insulator's edges are medians over 6 cells of the glass alone, which PET-MAD quenched and r²SCAN relaxed. They are from PBE0 with 1/ε∞ of exact exchange, in one snapshot of PET-MAD's zero-point and 300 K vibrations. The channel's edges are HSE06's at r²SCAN's lattice, with the valence edge raised as spin–orbit coupling raises r²SCAN's. The code is our DFT code, but for the channel's lattice and spin–orbit shift and the glass's ε∞, which are VASP's.", "check_against_measurements": {"summary": "This method failed its check, against internal photoemission from one group on 12 channels and photoemission from seven groups on silicon. Between channels, a change in the insulator's conduction edge over the channel's valence edge was 0.68 eV off (root mean square), where 0.5 was allowed and predicting no change gives 0.70. A change of insulator was 0.69 eV off for electrons, against 0.64, and 0.87 for holes, against 0.92. Without silica, both were about twice as far off as predicting no change. Against internal photoemission, the conduction edges of insulators other than silica lay 0.5 eV too low on silicon, on average, and 0.5 eV too high on germanium. Barriers for holes were 0.7 eV too high on average, and Al₂O₃'s and HfO₂'s on silicon 0.9 to 2.3 eV too high. Nine of the alloy channels weren't compared, SiGe among them. The channel's gap, which the barrier for electrons subtracts, is unchecked, as are the density, the permittivity and the bonds.", "properties": {}}, "caveats": ["The potential feels no long-range field, and it sets where the ions near the interface end up, and so the interface's dipole. Melting eight pairs again in r²SCAN moved their mean barriers by up to 0.7 eV, and the standard errors leave that out.", "A stack has a gap if r²SCAN gives it over 0.3 eV at its one k-point. The others are averaged in, and the mean is unsound if they are the majority.", "By our own rule, a cell is partly crystallised if its cations' strongest Bragg peak is over half a perfect crystal's. Glassy ones have 0.15 to 0.4 of it, and some lie between.", "The hybrid's gaps of these glasses can miss those of real films by about 2 eV either way. Silica's is 9.9 eV against a measured 8.9 (Afanas'ev and Stesmans, 2000)."], "against_photoemission": "This very pair wasn't compared. In the check's LaLuO₃ on Si, the insulator's conduction edge over the channel's valence edge is 0.12 eV below one group's measured value, and the barrier for holes is 0.21 eV above what follows from that group's gap of the insulator. In the check's Lu₂O₃ on Si, the insulator's conduction edge over the channel's valence edge is 0.32 eV below one group's measured value, and the barrier for holes is 0.57 eV above what follows from that group's gap of the insulator. Nitrogen moves the valence edge, and this design may miss by another amount.", "this_stack": {"electron_barrier_ev": 1.859, "hole_barrier_ev": 1.515, "r2scan_gap_at_one_k_point_ev": 0.026}, "mean_of_all_stacks": {"electron_barrier_ev": 1.691, "hole_barrier_ev": 1.682, "percent_with_a_gap": 50.0}, "partly_crystallised": false, "strongest_bragg_peak_of_the_cations": 0.105, "mean_atom_of_the_channel_faces": {"bonds_to_insulator_anions": 1.875, "bonds_to_insulator_cations": 0.0, "bonds_along_the_face": 0.125, "share_with_under_four_bonds": 0.0}, "largest_force_left_ev_angstrom": 0.17, "quench_ps": 14.1, "structure_from_learned_potential": {"lattice_angstrom": [[10.88, 0.0, 0.0], [0.0, 10.88, 0.0], [0.0, 0.0, 30.565]], "sites_fractional": [["Si", 0.0104, 0.0346, 0.4477], ["Si", 0.2348, 0.2277, 0.449], ["Si", 0.0161, 0.5308, 0.4453], ["Si", 0.2402, 0.7263, 0.4428], ["Si", 0.5321, 0.9927, 0.4509], ["Si", 0.7377, 0.2206, 0.4514], ["Si", 0.512, 0.5264, 0.4479], ["Si", 0.7254, 0.7313, 0.4377], ["Si", 0.1279, 0.3754, 0.4047], ["Si", 0.3794, 0.1136, 0.4078], ["Si", 0.1223, 0.8775, 0.4049], ["Si", 0.3754, 0.6195, 0.3976], ["Si", 0.6247, 0.3714, 0.4081], ["Si", 0.8723, 0.1285, 0.3994], ["Si", 0.6255, 0.8762, 0.3959], ["Si", 0.8746, 0.6241, 0.3982], ["Si", 0.0006, 0.2548, 0.3573], ["Si", 0.2519, 0.999, 0.359], ["Si", 0.0013, 0.7544, 0.3566], ["Si", 0.2467, 0.4962, 0.3558], ["Si", 0.4993, 0.2473, 0.3605], ["Si", 0.753, 0.0023, 0.3545], ["Si", 0.4971, 0.7496, 0.3545], ["Si", 0.7462, 0.4921, 0.3577], ["Si", 0.125, 0.125, 0.3115], ["Si", 0.375, 0.375, 0.3115], ["Si", 0.125, 0.625, 0.3115], ["Si", 0.375, 0.875, 0.3115], ["Si", 0.625, 0.125, 0.3115], ["Si", 0.875, 0.375, 0.3115], ["Si", 0.625, 0.625, 0.3115], ["Si", 0.875, 0.875, 0.3115], ["Si", 0.0, 0.0, 0.267], ["Si", 0.25, 0.25, 0.267], ["Si", 0.0, 0.5, 0.267], ["Si", 0.25, 0.75, 0.267], ["Si", 0.5, 0.0, 0.267], ["Si", 0.75, 0.25, 0.267], ["Si", 0.5, 0.5, 0.267], ["Si", 0.75, 0.75, 0.267], ["Si", 0.125, 0.375, 0.2225], ["Si", 0.375, 0.125, 0.2225], ["Si", 0.125, 0.875, 0.2225], ["Si", 0.375, 0.625, 0.2225], ["Si", 0.625, 0.375, 0.2225], ["Si", 0.875, 0.125, 0.2225], ["Si", 0.625, 0.875, 0.2225], ["Si", 0.875, 0.625, 0.2225], ["Si", 0.0, 0.25, 0.178], ["Si", 0.25, 0.0, 0.178], ["Si", 0.0, 0.75, 0.178], ["Si", 0.25, 0.5, 0.178], ["Si", 0.5, 0.25, 0.178], ["Si", 0.75, 0.0, 0.178], ["Si", 0.5, 0.75, 0.178], ["Si", 0.75, 0.5, 0.178], ["Si", 0.125, 0.125, 0.1335], ["Si", 0.375, 0.375, 0.1335], ["Si", 0.125, 0.625, 0.1335], ["Si", 0.375, 0.875, 0.1335], ["Si", 0.625, 0.125, 0.1335], ["Si", 0.875, 0.375, 0.1335], ["Si", 0.625, 0.625, 0.1335], ["Si", 0.875, 0.875, 0.1335], ["Si", 0.9953, 0.0043, 0.0889], ["Si", 0.2511, 0.2491, 0.0886], ["Si", 0.9957, 0.5033, 0.0891], ["Si", 0.2466, 0.7522, 0.0929], ["Si", 0.5008, 1.0, 0.0892], ["Si", 0.7536, 0.2473, 0.0873], ["Si", 0.5067, 0.4979, 0.0874], ["Si", 0.744, 0.7495, 0.085], ["Si", 0.122, 0.3754, 0.0463], ["Si", 0.3805, 0.1276, 0.0448], ["Si", 0.1224, 0.875, 0.0491], ["Si", 0.3787, 0.6381, 0.0498], ["Si", 0.6323, 0.3705, 0.0412], ["Si", 0.8742, 0.1203, 0.0397], ["Si", 0.6119, 0.8756, 0.0398], ["Si", 0.8696, 0.6186, 0.0408], ["Si", 0.9926, 0.2662, 0.9974], ["Si", 0.2788, 0.9672, 0.0086], ["Si", 0.0172, 0.7381, 0.0022], ["Si", 0.2307, 0.5336, 0.0111], ["Si", 0.5205, 0.2319, 0.996], ["Si", 0.7181, 0.0167, 0.9941], ["Si", 0.429, 0.8005, 0.0004], ["Si", 0.7823, 0.4587, 0.992], ["Lu", 0.0306, 0.9454, 0.8531], ["Lu", 0.1314, 0.408, 0.9217], ["O", 0.5443, 0.9154, 0.4973], ["Be", 0.4734, 0.299, 0.6947], ["Be", 0.2289, 0.9444, 0.7728], ["O", 0.2901, 0.2757, 0.495], ["Be", 0.8189, 0.4557, 0.81], ["Be", 0.5878, 0.1276, 0.6825], ["N", 0.0474, 0.5693, 0.6152], ["Be", 0.7014, 0.3508, 0.6417], ["N", 0.8595, 0.8088, 0.5619], ["Lu", 0.0413, 0.166, 0.5293], ["O", 0.2188, 0.9071, 0.7183], ["N", 0.9309, 0.3897, 0.6961], ["Be", 0.2084, 0.4793, 0.7936], ["Lu", 0.9802, 0.802, 0.5011], ["Lu", 0.4156, 0.36, 0.5352], ["O", 0.676, 0.6322, 0.5478], ["Be", 0.3212, 0.1963, 0.6807], ["O", 0.2468, 0.5864, 0.8279], ["N", 0.1153, 0.1393, 0.4644], ["N", 0.4039, 0.7527, 0.948], ["N", 0.0764, 0.206, 0.7844], ["Be", 0.084, 0.724, 0.9163], ["N", 0.1156, 0.7429, 0.5465], ["Lu", 0.53, 0.8523, 0.6849], ["N", 0.4634, 0.1558, 0.7094], ["O", 0.0834, 0.225, 0.9556], ["Be", 0.3605, 0.7621, 0.615], ["Be", 0.3966, 0.4039, 0.926], ["Lu", 0.4386, 0.4966, 0.8411], ["O", 0.7778, 0.9351, 0.9536], ["O", 0.9515, 0.5244, 0.4947], ["O", 0.2852, 0.5039, 0.9614], ["Be", 0.6087, 0.5817, 0.9241], ["Be", 0.9902, 0.0754, 0.7773], ["O", 0.4575, 0.3958, 0.7319], ["Lu", 0.0278, 0.2255, 0.7116], ["Lu", 0.6501, 0.5801, 0.6144], ["N", 0.9446, 0.997, 0.4976], ["O", 0.3471, 0.8303, 0.5665], ["Lu", 0.4726, 0.2346, 0.7806], ["Lu", 0.8288, 0.0729, 0.6551], ["O", 0.7827, 0.4116, 0.603], ["Be", 0.1277, 0.624, 0.6537], ["Be", 0.486, 0.7134, 0.9011], ["O", 0.5477, 0.3197, 0.8419], ["Lu", 0.5576, 0.1781, 0.905], ["N", 0.4573, 0.5174, 0.4989], ["N", 0.833, 0.3127, 0.8284], ["O", 0.6678, 0.8715, 0.8126], ["Lu", 0.8244, 0.4095, 0.5321], ["O", 0.681, 0.4497, 0.6785], ["Lu", 0.3259, 0.9203, 0.9014], ["Lu", 0.8902, 0.2299, 0.9035], ["O", 0.1526, 0.7792, 0.8739], ["N", 0.9861, 0.7896, 0.9508], ["O", 0.9839, 0.7111, 0.7798], ["N", 0.568, 0.6109, 0.8026], ["Be", 0.7976, 0.4375, 0.7116], ["Lu", 0.2131, 0.2158, 0.8434], ["O", 0.8718, 0.8154, 0.8672], ["Be", 0.7982, 0.1497, 0.8282], ["Lu", 0.588, 0.552, 0.7361], ["Be", 0.379, 0.6058, 0.9429], ["O", 0.4687, 0.6605, 0.6043], ["O", 0.3715, 0.8866, 0.6459], ["O", 0.8468, 0.5684, 0.8452], ["Be", 0.2456, 0.7895, 0.5337], ["O", 0.1223, 0.6293, 0.9968], ["Be", 0.6816, 0.2819, 0.8263], ["O", 0.5276, 0.4145, 0.5974], ["O", 0.5026, 0.9964, 0.8916], ["O", 0.4866, 0.1648, 0.5827], ["Lu", 0.1111, 0.5377, 0.5483], ["Lu", 0.045, 0.6207, 0.8371], ["Be", 0.4127, 0.0436, 0.7416], ["Lu", 0.749, 0.0118, 0.518], ["O", 0.2355, 0.2664, 0.7178], ["N", 0.7915, 0.5158, 0.7582], ["N", 0.8885, 0.3582, 0.9694], ["N", 0.6241, 0.1274, 0.9755], ["O", 0.311, 0.7664, 0.4879], ["N", 0.4738, 0.5402, 0.9107], ["Lu", 0.2651, 0.7095, 0.7242], ["O", 0.0588, 0.4549, 0.7997], ["Be", 0.3014, 0.3909, 0.741], ["Be", 0.5085, 0.278, 0.6185], ["O", 0.9777, 0.0364, 0.9202], ["Lu", 0.9984, 0.5408, 0.7376], ["Lu", 0.0046, 0.8692, 0.7263], ["N", 0.7358, 0.1299, 0.8782], ["Be", 0.1248, 0.0738, 0.9281], ["O", 0.6691, 0.72, 0.6651], ["O", 0.2808, 0.806, 0.791], ["O", 0.0426, 0.586, 0.9075], ["Lu", 0.3602, 0.4981, 0.6257], ["Be", 0.2315, 0.9495, 0.6688], ["Be", 0.2717, 0.7312, 0.8369], ["O", 0.222, 0.5156, 0.7406], ["O", 0.1237, 0.6348, 0.4599], ["O", 0.6389, 0.716, 0.9045], ["N", 0.3182, 0.0909, 0.7811], ["O", 0.3092, 0.3653, 0.7957], ["O", 0.6347, 0.1047, 0.4624], ["O", 0.107, 0.931, 0.6407], ["O", 0.5042, 0.9363, 0.7472], ["O", 0.0499, 0.307, 0.8694], ["O", 0.6115, 0.6447, 0.4553], ["Be", 0.625, 0.1246, 0.6], ["Be", 0.7935, 0.8936, 0.5977], ["O", 0.2543, 0.0943, 0.6536], ["O", 0.1647, 0.0895, 0.5746], ["Lu", 0.3412, 0.0245, 0.5907], ["N", 0.7249, 0.0218, 0.5889], ["O", 0.2676, 0.6623, 0.6501], ["O", 0.6632, 0.0078, 0.6894], ["O", 0.2761, 0.4519, 0.5692], ["Lu", 0.4881, 0.7933, 0.7965], ["Lu", 0.7786, 0.7031, 0.7969], ["N", 0.7979, 0.2356, 0.5028], ["Be", 0.9179, 0.9232, 0.9422], ["N", 0.1892, 0.0534, 0.8793], ["Lu", 0.9683, 0.387, 0.6259], ["Lu", 0.6927, 0.9279, 0.88], ["O", 0.3928, 0.3113, 0.6526], ["O", 0.0015, 0.3535, 0.5552], ["Be", 0.7779, 0.7964, 0.6818], ["O", 0.8834, 0.0452, 0.8126], ["O", 0.0836, 0.9535, 0.7847], ["O", 0.2951, 0.3645, 0.8888], ["O", 0.722, 0.5326, 0.9497], ["O", 0.068, 0.6902, 0.6944], ["O", 0.2244, 0.9963, 0.9597], ["O", 0.6624, 0.1699, 0.7908], ["N", 0.6433, 0.2166, 0.644], ["O", 0.0056, 0.1774, 0.6391], ["Be", 0.1169, 0.0796, 0.6255], ["Be", 0.7653, 0.7314, 0.5345], ["Lu", 0.0149, 0.7801, 0.6065], ["Lu", 0.4912, 0.7081, 0.5245], ["Lu", 0.7295, 0.9997, 0.7589], ["O", 0.4597, 0.702, 0.7231], ["O", 0.4021, 0.7616, 0.861], ["O", 0.7776, 0.7819, 0.4852], ["N", 0.4583, 0.296, 0.9525], ["Be", 0.9943, 0.3167, 0.8158], ["N", 0.9167, 0.0603, 0.7243], ["Be", 0.2144, 0.1846, 0.7613], ["O", 0.799, 0.8134, 0.7318], ["O", 0.8537, 0.8712, 0.6469], ["Lu", 0.839, 0.6634, 0.9091]]}, "structure_after_r2scan": {"lattice_angstrom": [[10.88, 0.0, 0.0], [0.0, 10.88, 0.0], [0.0, 0.0, 30.565]], "sites_fractional": [["Si", 0.0147, 0.0371, 0.4484], ["Si", 0.2398, 0.2268, 0.4476], ["Si", 0.0184, 0.5316, 0.4443], ["Si", 0.2421, 0.7284, 0.4424], ["Si", 0.5344, 0.9921, 0.4491], ["Si", 0.7373, 0.2217, 0.4508], ["Si", 0.5139, 0.5287, 0.4475], ["Si", 0.7297, 0.732, 0.4378], ["Si", 0.1303, 0.3757, 0.4046], ["Si", 0.3799, 0.1111, 0.406], ["Si", 0.1241, 0.8804, 0.4046], ["Si", 0.3765, 0.6207, 0.3971], ["Si", 0.6241, 0.372, 0.4072], ["Si", 0.8751, 0.1296, 0.3995], ["Si", 0.6297, 0.8758, 0.3952], ["Si", 0.8763, 0.6235, 0.3974], ["Si", 0.0024, 0.256, 0.3572], ["Si", 0.2522, 0.9986, 0.3579], ["Si", 0.0028, 0.7554, 0.3566], ["Si", 0.2472, 0.4971, 0.3557], ["Si", 0.4995, 0.2463, 0.3599], ["Si", 0.7552, 0.0042, 0.3543], ["Si", 0.4986, 0.7502, 0.3544], ["Si", 0.7461, 0.4926, 0.3573], ["Si", 0.125, 0.125, 0.3115], ["Si", 0.375, 0.375, 0.3115], ["Si", 0.125, 0.625, 0.3115], ["Si", 0.375, 0.875, 0.3115], ["Si", 0.625, 0.125, 0.3115], ["Si", 0.875, 0.375, 0.3115], ["Si", 0.625, 0.625, 0.3115], ["Si", 0.875, 0.875, 0.3115], ["Si", 0.0, 0.0, 0.267], ["Si", 0.25, 0.25, 0.267], ["Si", 0.0, 0.5, 0.267], ["Si", 0.25, 0.75, 0.267], ["Si", 0.5, 0.0, 0.267], ["Si", 0.75, 0.25, 0.267], ["Si", 0.5, 0.5, 0.267], ["Si", 0.75, 0.75, 0.267], ["Si", 0.125, 0.375, 0.2225], ["Si", 0.375, 0.125, 0.2225], ["Si", 0.125, 0.875, 0.2225], ["Si", 0.375, 0.625, 0.2225], ["Si", 0.625, 0.375, 0.2225], ["Si", 0.875, 0.125, 0.2225], ["Si", 0.625, 0.875, 0.2225], ["Si", 0.875, 0.625, 0.2225], ["Si", 0.0, 0.25, 0.178], ["Si", 0.25, 0.0, 0.178], ["Si", 0.0, 0.75, 0.178], ["Si", 0.25, 0.5, 0.178], ["Si", 0.5, 0.25, 0.178], ["Si", 0.75, 0.0, 0.178], ["Si", 0.5, 0.75, 0.178], ["Si", 0.75, 0.5, 0.178], ["Si", 0.125, 0.125, 0.1335], ["Si", 0.375, 0.375, 0.1335], ["Si", 0.125, 0.625, 0.1335], ["Si", 0.375, 0.875, 0.1335], ["Si", 0.625, 0.125, 0.1335], ["Si", 0.875, 0.375, 0.1335], ["Si", 0.625, 0.625, 0.1335], ["Si", 0.875, 0.875, 0.1335], ["Si", 0.9946, 0.0044, 0.0889], ["Si", 0.2502, 0.251, 0.0885], ["Si", 0.9967, 0.5019, 0.0885], ["Si", 0.2466, 0.7518, 0.0926], ["Si", 0.5024, 0.9993, 0.089], ["Si", 0.7543, 0.2464, 0.087], ["Si", 0.506, 0.4986, 0.0875], ["Si", 0.7448, 0.748, 0.0849], ["Si", 0.1225, 0.3752, 0.0447], ["Si", 0.3784, 0.1268, 0.0458], ["Si", 0.1206, 0.8754, 0.0492], ["Si", 0.3799, 0.638, 0.0492], ["Si", 0.6354, 0.3746, 0.0417], ["Si", 0.8741, 0.1194, 0.0388], ["Si", 0.6129, 0.8731, 0.0395], ["Si", 0.8704, 0.6173, 0.0402], ["Si", 0.9918, 0.2642, 0.996], ["Si", 0.2774, 0.9666, 0.0088], ["Si", 0.0171, 0.7389, 0.0016], ["Si", 0.2308, 0.5359, 0.0102], ["Si", 0.52, 0.2315, 0.998], ["Si", 0.7169, 0.0161, 0.9938], ["Si", 0.4291, 0.8023, 0.0007], ["Si", 0.7843, 0.4583, 0.9904], ["Lu", 0.0329, 0.9449, 0.8529], ["Lu", 0.1334, 0.4069, 0.9225], ["O", 0.5476, 0.9164, 0.4956], ["Be", 0.4787, 0.2978, 0.6952], ["Be", 0.2352, 0.9478, 0.773], ["O", 0.3126, 0.2732, 0.4902], ["Be", 0.8195, 0.4564, 0.8091], ["Be", 0.5951, 0.1268, 0.6817], ["N", 0.0644, 0.5584, 0.6159], ["Be", 0.7088, 0.3511, 0.642], ["N", 0.8686, 0.8014, 0.5629], ["Lu", 0.042, 0.1635, 0.531], ["O", 0.2214, 0.9061, 0.7172], ["N", 0.9329, 0.3877, 0.6955], ["Be", 0.2128, 0.4795, 0.7926], ["Lu", 0.9843, 0.8018, 0.5038], ["Lu", 0.4275, 0.3588, 0.5344], ["O", 0.6811, 0.6312, 0.547], ["Be", 0.3294, 0.1944, 0.6812], ["O", 0.2512, 0.5868, 0.8269], ["N", 0.1171, 0.1452, 0.4645], ["N", 0.4038, 0.7584, 0.9478], ["N", 0.0821, 0.2084, 0.7843], ["Be", 0.0854, 0.7228, 0.9164], ["N", 0.1223, 0.7376, 0.5472], ["Lu", 0.5371, 0.8515, 0.6844], ["N", 0.4708, 0.1546, 0.7087], ["O", 0.0828, 0.2206, 0.9545], ["Be", 0.366, 0.7606, 0.6151], ["Be", 0.3963, 0.4122, 0.9287], ["Lu", 0.44, 0.4966, 0.8423], ["O", 0.7763, 0.9418, 0.9514], ["O", 0.9534, 0.5224, 0.4931], ["O", 0.2865, 0.5076, 0.9601], ["Be", 0.6109, 0.5866, 0.9242], ["Be", 0.9956, 0.0781, 0.7782], ["O", 0.4636, 0.3934, 0.7322], ["Lu", 0.0348, 0.2261, 0.7126], ["Lu", 0.6541, 0.5788, 0.6143], ["N", 0.9481, 0.9974, 0.4975], ["O", 0.3537, 0.8293, 0.5658], ["Lu", 0.4888, 0.2343, 0.7821], ["Lu", 0.8383, 0.0723, 0.6559], ["O", 0.7882, 0.4134, 0.6025], ["Be", 0.139, 0.6194, 0.6548], ["Be", 0.488, 0.7174, 0.9016], ["O", 0.5496, 0.3188, 0.8456], ["Lu", 0.5434, 0.1806, 0.9063], ["N", 0.4633, 0.5203, 0.4987], ["N", 0.8357, 0.3156, 0.8282], ["O", 0.6718, 0.871, 0.8124], ["Lu", 0.826, 0.4089, 0.5321], ["O", 0.6845, 0.4517, 0.6778], ["Lu", 0.3253, 0.9196, 0.9014], ["Lu", 0.8942, 0.2264, 0.9004], ["O", 0.1545, 0.7785, 0.8736], ["N", 0.9853, 0.7909, 0.9501], ["O", 0.9896, 0.7117, 0.7797], ["N", 0.5685, 0.6091, 0.8025], ["Be", 0.8002, 0.4393, 0.7114], ["Lu", 0.22, 0.2168, 0.844], ["O", 0.8718, 0.8197, 0.8669], ["Be", 0.7957, 0.1661, 0.8174], ["Lu", 0.5899, 0.5488, 0.7368], ["Be", 0.3814, 0.6114, 0.944], ["O", 0.4721, 0.6581, 0.602], ["O", 0.3802, 0.8853, 0.6451], ["O", 0.8498, 0.5688, 0.8448], ["Be", 0.2516, 0.7875, 0.5342], ["O", 0.1257, 0.6343, 0.995], ["Be", 0.6915, 0.2837, 0.8467], ["O", 0.5326, 0.4129, 0.5962], ["O", 0.5033, 0.9966, 0.8915], ["O", 0.496, 0.1625, 0.5823], ["Lu", 0.1171, 0.5323, 0.5485], ["Lu", 0.0491, 0.6181, 0.8372], ["Be", 0.4227, 0.045, 0.7421], ["Lu", 0.7501, 0.012, 0.5169], ["O", 0.2426, 0.2657, 0.7175], ["N", 0.7952, 0.5178, 0.7575], ["N", 0.8884, 0.3562, 0.9679], ["N", 0.6184, 0.1251, 0.9769], ["O", 0.3137, 0.7662, 0.4874], ["N", 0.4751, 0.545, 0.9116], ["Lu", 0.2725, 0.7095, 0.7251], ["O", 0.0629, 0.456, 0.7983], ["Be", 0.309, 0.3895, 0.7414], ["Be", 0.5162, 0.277, 0.6184], ["O", 0.975, 0.0366, 0.918], ["Lu", 0.0012, 0.5417, 0.737], ["Lu", 0.0106, 0.8678, 0.7281], ["N", 0.7209, 0.1529, 0.8762], ["Be", 0.1243, 0.0758, 0.9284], ["O", 0.678, 0.7248, 0.661], ["O", 0.2847, 0.8073, 0.7905], ["O", 0.0439, 0.5856, 0.9076], ["Lu", 0.363, 0.4954, 0.6246], ["Be", 0.2377, 0.9495, 0.6683], ["Be", 0.2747, 0.7318, 0.8367], ["O", 0.2278, 0.5148, 0.7395], ["O", 0.1249, 0.6368, 0.4575], ["O", 0.6394, 0.7202, 0.9046], ["N", 0.3255, 0.0908, 0.7807], ["O", 0.3136, 0.3655, 0.7955], ["O", 0.6355, 0.1052, 0.4595], ["O", 0.12, 0.9313, 0.6367], ["O", 0.5101, 0.934, 0.7468], ["O", 0.0554, 0.3117, 0.8685], ["O", 0.6145, 0.6452, 0.4528], ["Be", 0.635, 0.1241, 0.5995], ["Be", 0.8041, 0.8914, 0.5978], ["O", 0.2618, 0.0945, 0.6531], ["O", 0.1744, 0.0937, 0.5733], ["Lu", 0.3487, 0.0239, 0.5913], ["N", 0.7348, 0.0201, 0.5871], ["O", 0.2754, 0.6632, 0.6496], ["O", 0.6704, 0.0067, 0.6878], ["O", 0.2829, 0.447, 0.5668], ["Lu", 0.4927, 0.7927, 0.7975], ["Lu", 0.7823, 0.7024, 0.797], ["N", 0.7921, 0.2358, 0.5025], ["Be", 0.9173, 0.924, 0.9412], ["N", 0.1895, 0.0552, 0.8795], ["Lu", 0.9734, 0.3823, 0.6259], ["Lu", 0.6968, 0.9404, 0.8783], ["O", 0.4007, 0.3106, 0.6523], ["O", 0.0028, 0.3513, 0.5537], ["Be", 0.7858, 0.7969, 0.6806], ["O", 0.8849, 0.053, 0.8135], ["O", 0.089, 0.9571, 0.7851], ["O", 0.3014, 0.3634, 0.8904], ["O", 0.724, 0.5338, 0.9488], ["O", 0.0727, 0.6905, 0.6925], ["O", 0.2241, 0.9965, 0.9598], ["O", 0.6712, 0.1617, 0.7858], ["N", 0.6519, 0.2161, 0.6429], ["O", 0.0147, 0.1768, 0.6377], ["Be", 0.1266, 0.0809, 0.6246], ["Be", 0.7714, 0.7295, 0.5348], ["Lu", 0.0259, 0.7746, 0.6093], ["Lu", 0.4952, 0.708, 0.5263], ["Lu", 0.7328, 0.9943, 0.7577], ["O", 0.466, 0.699, 0.7211], ["O", 0.404, 0.7628, 0.8611], ["O", 0.7823, 0.7816, 0.4852], ["N", 0.459, 0.3064, 0.9566], ["Be", 0.0017, 0.3193, 0.8159], ["N", 0.9239, 0.0591, 0.7239], ["Be", 0.2226, 0.1875, 0.7619], ["O", 0.8035, 0.8095, 0.7307], ["O", 0.8651, 0.8725, 0.6467], ["Lu", 0.8395, 0.667, 0.9085]]}, "definitions": "The barrier for holes is the channel's valence edge less the insulator's, and that for electrons is the insulator's conduction edge less the channel's. By our own rule, the glass's valence edge passes over one filled level for every 20 anions, which in oxides usually puts it 0.2 to 0.7 eV under the highest, and with nitrogen can put it further. Its conduction edge passes over up to as many empty levels that are spread over fewer than ten atoms.", "run_times": ["r²SCAN and HSE06 on the channel's crystal in our DFT code (8 atoms): 26 s on 16 vCPUs (Intel Xeon).", "melt, quench and vibrations of the glass with PET-MAD, 6 runs (121 atoms): 2,492 to 4,053 s each on 4 vCPUs (AMD EPYC).", "r²SCAN relaxation of the glass in our DFT code, 6 runs (121 atoms): 238 to 1,007 s each on 16 vCPUs (AMD EPYC, Intel Xeon).", "levels of the glass in our DFT code, once with HSE06 and twice with dielectric-dependent PBE0, 6 runs (121 atoms): 530 to 794 s each on 16 vCPUs (AMD EPYC, Intel Xeon).", "melt and quench of the insulator on the channel with PET-MAD, 10 runs (240 atoms): 681 to 1,576 s each on 16 vCPUs (AMD EPYC, Intel Xeon).", "r²SCAN relaxation of the stack in our DFT code, 10 runs (240 atoms): 135 to 484 s each on 16 vCPUs (AMD EPYC, Intel Xeon)."]}